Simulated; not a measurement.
{"formula": "CaB6", "space_group": "Pm-3m", "property": "relaxed structure and ground state", "method": {"name": "revPBE+D3", "program": "dft", "in_general": "The crystal is relaxed with density functional theory in a plane-wave PAW code, using revPBE+D3, with spin. That is revPBE, a GGA functional, with the D3(BJ) correction for dispersion forces. DFT starts from a learned potential's guess (PET-MAD or PET-OMat) where that lies near the starting structure, and from the starting structure too where the guess goes far. A few collinear magnetic orders are tried wherever a moment survives, and the relaxation keeps the starting symmetry unless such an order lowers it. All this is at 0 K, for perfectly ordered crystals, without zero-point energy, spin–orbit coupling or a Hubbard U."}, "values": {"volume_Å3_per_atom": 9.91, "density_g_per_cm3": 2.51, "formation_energy_eV_per_atom": -0.42, "band_gap_eV": 0.0, "magnetic_order": "none"}, "structure": {"cell": {"a": 4.109}, "sites": [["Ca", "1a", 0, 0, 0], ["B", "6f", 0.2009, 0.5, 0.5]], "relaxed_in": "revPBE+D3", "starting_structure": "a measured one from the Crystallography Open Database", "before_relaxation": {"space_group": "Pm-3m", "cell": {"a": 4.15}, "sites": [["Ca", "1a", 0, 0, 0], ["B", "6f", 0.2, 0.5, 0.5]]}}, "measured": ["Measured at an unlisted temperature: a = 4.150 Å (Zeitschrift für Physikalische Chemie, Abteilung B: Chemie der Elementarprozesse, Aufbau der Materie 19, 314, 1932; COD 1010302). Cells that old were often given in kX units, and so may be 0.2% too short. The relaxed volume is 2.9% smaller. In the measured cell, the relaxed fractional coordinates put every atom within 0.01 Å of its measured place."], "notes_on_the_results": {"notes": ["Relaxed CaB₆: space group Pm-3m, 7 atoms in the primitive cell, 9.91 Å³ per atom, 2.51 g/cm³", "Neighbours: Ca has 24 B at 3.02 Å. B has 5 B (1 at 1.65 and 4 at 1.74 Å) and 4 Ca at 3.02 Å.", "Formation energy: −0.420 eV per atom, from fcc Ca (space group Fm-3m) and α-rhombohedral B (space group R-3m).", "Magnetism: no moments survive from a start with parallel spins.", "Band gap (revPBE+D3): none, as the valence and conduction bands overlap, by at least 0.05 eV. The density of states at the Fermi level, averaged over about 0.1 eV, is 0.03 per eV per atom."]}, "run_times": {"this_calculation": ["revPBE+D3 single point, 5 runs (7 atoms): from 2 s (9×9×9 k-mesh) to 4 s (1,372 k-points) on 4 vCPUs, summing to 13 s.", "revPBE+D3 relaxation (7 atoms, 256 k-points, 6 steps): 7 s on 4 vCPUs (AMD EPYC).", "revPBE+D3 single point with band energies, 4 runs (7 atoms, 500 k-points): from 3 s (bands at 79 k-points) to 6 s (bands at 387 k-points) on 4 vCPUs, summing to 15 s.", "s-dftd3, D3 dispersion energies at several volumes (7 atoms): 1 s on 4 vCPUs (AMD EPYC).", "Together these used 2.4 vCPU-minutes."]}}